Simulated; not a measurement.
{"formula": "Ba2YAlSe5", "space_group": "P-1", "property": "point defect", "of": {"defect": "Cr on Y's site"}, "method": {"name": "r²SCAN+rVV10 supercell at one k-point, searched from several starting structures in PBEsol, corrected for its size, and set against HSE06's band edges", "program": "VASP 6.6.1, with our DFT code for the band edges and the permittivity, and pydefect 0.10.1 for the correction", "known_error": "Twenty-nine levels of Ti to Cu, nearly all in tetrahedral semiconductors, were 0.2 eV from measured ones on average, but both in gaps of over 3.5 eV were 0.8 too high; formation energies were 0.5 eV off for Schottky and Frenkel pairs, nearly all in halides, and a like calculation of neutral oxygen vacancies was 0.8 eV off."}, "notes": ["Charges from +3 to −3 were calculated, in a supercell of 54 atoms whose images lie 10.6 Å apart. There, at one mean-value k-point, away from Γ, VASP relaxed 49 defect structures with PBEsol, and then, with r²SCAN+rVV10, the best at each charge that the defect held. A relaxation stops, often at its first step in the second functional, once it is predicted to gain under 4 meV more in the first or 8 meV in the second, and that gain is counted. One that runs out of steps may have up to 50 meV left. The size correction (after Kumagai and Oba) uses a static permittivity of 11.5 to 12.5 by axis.", "The remaining notes are on the crystal's structure and ground state.", "The gap in r²SCAN+rVV10 is typically 20 to 30% too narrow, by our tests."], "caution": "Some of these results are doubtful; see the notes after them.", "values": {"host_band_gap_eV": 2.53, "stable_charges": [1, 0, -1], "further_charges_may_be_stable": true, "transition_levels": [{"charges": "+1/0", "above_valence_band_eV": 0.19, "below_conduction_band_eV": 2.34}, {"charges": "0/-1", "above_valence_band_eV": 1.75, "below_conduction_band_eV": 0.78}], "formation_energy_with_fermi_level_at_valence_band_top_eV": {"+2": 0.83, "+1": 0.47, "0": 0.66, "-1": 2.41, "-2": 5.06}, "formation_energy_with_fermi_level_in_mid_gap_eV": 0.66, "growth_for_these_energies": {"favours_the_defect": "most", "chemical_potentials_from_elements_at_0_K_eV": {"Cr": -1.78, "Y": -5.47}, "in_equilibrium_with": ["solid Ba₅Al₂Se₈ (structure by analogy)", "solid BaAl₂Se₄ from the Materials Project", "solid Cr₂Se₃ from the Materials Project"]}, "unpaired_electrons": {"+1": 2, "0": 3, "-1": 4}, "capture_of_a_carrier": {"charge_before": -1, "captures": "hole", "zero_phonon_line_eV": 1.75, "relaxation_energy_eV": 0.64, "mean_phonon_energy_meV": 16, "huang_rhys_factor": 40.5, "classical_barrier_to_nonradiative_capture_eV": 0.48, "emission_peak_if_radiative_eV": 1.11, "emission_width_at_300_K_eV": 0.43}}, "structure": {"cell": {"a": 7.293, "b": 8.683, "c": 9.424, "alpha": 103.57, "beta": 102.9, "gamma": 107.46}, "sites": [["Ba", "2i", 0.1308, 0.4759, 0.2893], ["Ba", "2i", 0.1627, 0.991, 0.2951], ["Y", "2i", 0.4977, 0.2295, 0.998], ["Al", "2i", 0.3044, 0.3717, 0.6899], ["Se", "2i", 0.008, 0.7582, 0.5057], ["Se", "2i", 0.2037, 0.9108, 0.9453], ["Se", "2i", 0.2117, 0.4076, 0.9252], ["Se", "2i", 0.4815, 0.6499, 0.6876], ["Se", "2i", 0.488, 0.1866, 0.6852]], "relaxed_in": "r²SCAN+rVV10", "starting_structure": "a guess, made by putting other elements into another crystal's structure, and relaxing or resizing it with learned potentials"}, "ground_state": {"method": "r²SCAN+rVV10", "program": "our DFT code", "energy_above_hull_meV_per_atom": 0, "magnetic_order": "none"}, "notes_on_the_results": {"notes": ["Aligned by the mean electrostatic potential, HSE06's valence-band top lies 0.30 eV below r²SCAN+rVV10's, and its conduction-band bottom 0.17 eV above r²SCAN+rVV10's, whose gap is 2.06 eV with the supercell's settings. Unless it is said below, a deep level stays put while those edges move, so its depth changes by that edge's shift.", "At a charge of +1, with two unpaired electrons and 79% of the atoms' spin on one Cr, it has 6 Se at 2.46 to 2.95 Å, where Y had 6 Se at 2.80 to 3.03 Å. At a charge of 0, with three unpaired electrons and 92% of the atoms' spin on one Cr, it has 6 Se at 2.60 to 2.81 Å, where Y had 6 Se at 2.80 to 3.03 Å. At a charge of −1, with four unpaired electrons and 95% of the atoms' spin on one Cr, it has 5 Se at 2.63 to 2.82 Å, where Y had 6 Se at 2.80 to 3.03 Å (of which 1 Se is now 3.44 Å away).", "At a charge of −1 the defect can capture a hole from the valence-band top, which frees 1.75 eV. The atoms then move, by 6.6 amu^½ Å in mass-weighted distance, and give 0.64 eV to phonons, so the emission peaks at 1.11 eV. Of that relaxation, 0.16 eV is the correction for the cell's size, mostly for the ions' polarisation beyond it. The motion and its forces are only those within the cell. By the forces that set off that motion, the phonons' mean energy is 16 meV, and so the Huang–Rhys factor is 40. That makes the band 0.24 eV wide at half its height in the cold, and 0.43 eV at 300 K. The two states' parabolas cross 0.48 eV up, which is the classical barrier to capture without light. Any error in HSE06's gap passes into these energies. Stiff modes rule the phonons' mean energy, so the Huang–Rhys factor is a lower bound. This isn't the light of a transition within Cr's own d or f shells, which wasn't calculated. In our tests in GaN, this method's emission peaks were 0.15 to 0.9 eV too low.", "At a charge of +1, −1 and −3 at least one starting structure didn't settle, or rearranged the whole cell, and is left out. Where Cr has a partly filled d or f shell, its levels are less sure, since r²SCAN misplaces such a shell. At a charge of +3 a state with four unpaired electrons lay lowest in PBEsol, but had some of its charge in a band. So the one that was kept, with no unpaired electrons, may be an excited state, and that charge more stable than it seems.", "With the Fermi level at the valence-band top, the formation energy is 1.78 eV at a charge of +3 and 11.15 eV at −3. By these runs those charges are never stable, and in a larger cell the defect may not keep them.", "With the Fermi level less than 0.12 eV below the conduction-band bottom its energy is below zero, so it would form until it had pushed the Fermi level back.", "At a charge of +2, where it isn't stable, the last carriers may be the band's own, which only so small a cell holds near the defect. The level (+1/0) lies inside r²SCAN's own valence band, and would leave the gap if it moved with that edge to HSE06's. Only the nearest neighbours are listed, so longer bonds may be left out. HSE06 often makes so wide a gap too narrow, by a few tenths of an eV or, in the widest, by over 2 eV, so levels may lie further from one edge or both than is given, and one just inside the true gap may be missed. The edges' error also passes into the formation energies of charged states, and of those with a shallow or localised carrier."]}, "run_times": {"this_property": ["Our DFT code, r²SCAN single point (18 atoms, 24 k-points): 19 s on 4 vCPUs (AMD EPYC).", "Our DFT code, r²SCAN single point (18 atoms, 80 k-points): 17 s on 16 vCPUs (AMD EPYC).", "Our DFT code, r²SCAN single point with band energies, 3 runs (18 atoms, 24 k-points): from 10 s (bands at 14 k-points) to 22 s (bands at 93 k-points) on 16 vCPUs (AMD EPYC), summing to 44 s.", "Our DFT code, HSE06 single point with band energies (18 atoms, 24 k-points, bands at 1 k-point): 3.9 min on 32 vCPUs (Intel Xeon).", "Our DFT code, r²SCAN single point with band energies (18 atoms, 36 k-points, bands at 4 k-points): 8 s on 16 vCPUs (AMD EPYC).", "Our DFT code, r²SCAN DFPT Γ-point phonons, permittivity and Born charges with their ground state (18 atoms, 36 k-points, further k-points of its own for the field's response): 94 s on 16 vCPUs (AMD EPYC).", "pydefect, finite-size charge corrections, 51 runs: 1 to 4 s each on 4 vCPUs (AMD EPYC), summing to 2.0 min.", "Its runs, timed or not, include those on the perfect crystal, and any on an element, but not those behind its hull of competing phases."]}}